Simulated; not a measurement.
{"formula": "NaLiSeO4", "space_group": "I-4", "property": "electric field gradients and quadrupole couplings", "method": {"name": "r²SCAN", "program": "dft", "known_error": "In our tests on 74 crystals, 83 quadrupole couplings of various elements lay typically 10% from the measured ones, and within 25% four times in five, though small ones can be far off."}, "notes": ["The gradients are for atoms at rest. Vzz is the tensor's principal value of largest size. A coupling is the size of eQVzz/h, for the isotope's tabulated quadrupole moment Q (Stone, IAEA, INDC(NDS)-0833, 2021).", "The remaining notes are on the crystal's structure and ground state.", "The gap in r²SCAN is typically 20 to 30% too narrow, by our tests."], "values": {"sites": {"Na": {"Vzz_1e21_V_per_m2": 1.18, "asymmetry": 0.0, "Vzz_axis": "along c", "isotope": "23Na", "quadrupole_coupling_size_MHz": 2.97, "highest_NQR_line_MHz": 1.49}, "Li": {"Vzz_1e21_V_per_m2": 0.066, "asymmetry": 0.0, "isotope": "7Li", "quadrupole_coupling_size_MHz": 0.064, "highest_NQR_line_MHz": 0.032}, "Se": {"Vzz_1e21_V_per_m2": -0.71, "asymmetry": 0.0}, "O": {"Vzz_1e21_V_per_m2": 17.0, "asymmetry": 0.05, "isotope": "17O", "quadrupole_coupling_size_MHz": 10.5, "highest_NQR_line_MHz": 3.15}}}, "structure": {"cell": {"a": 5.244, "c": 7.506}, "sites": [["Na", "2a", 0, 0, 0], ["Li", "2b", 0, 0, 0.5], ["Se", "2c", 0, 0.5, 0.25], ["O", "8g", 0.1537, 0.2908, 0.3734]], "relaxed_in": "r²SCAN", "starting_structure": "a calculated one from the Alexandria database"}, "ground_state": {"method": "r²SCAN", "program": "dft", "energy_above_hull_meV_per_atom": 34, "magnetic_order": "none"}, "run_times": {"this_property": ["r²SCAN single point with electric field gradients (7 atoms, 7×7×7 k-mesh): 10 s on 4 vCPUs (Intel Xeon)."]}}